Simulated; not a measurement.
{"formula": "ScRuPdAl", "space_group": "P4mm", "property": "Mössbauer parameters", "of": {"nucleus": "99Ru"}, "method": {"name": "r²SCAN", "program": "dft", "known_error": "In our tests its isomer shifts missed 11 measured ones by 0.06 mm/s on average, of a range of 1.9."}, "notes": ["The parameters are for atoms at rest. Velocities are for the γ ray of 89.4 keV. The coupling is eQVzz, for the excited level's tabulated quadrupole moment Q of +231 mb (Stone, IAEA, INDC(NDS)-0833, 2021).", "The isomer shift is against Ru metal, from the density at the nucleus by a straight line that is fitted to the measured shifts of 11 sites. Four of those are complex ions, which we calculated in salts of our own choice. We haven't compared this nucleus's calculated couplings with measured ones."], "values": {"sites": {"Ru": {"isomer_shift_mm_per_s": -0.31, "quadrupole_coupling_mm_per_s": 0.21, "Vzz_1e21_V_per_m2": 2.68, "asymmetry": 0, "Vzz_axis": "along c (towards a neighbouring Pd)"}}}, "structure": {"cell": {"a": 3.155, "c": 6.165}, "sites": [["Sc", "1a", 0, 0, 0], ["Ru", "1b", 0.5, 0.5, 0.2549], ["Pd", "1b", 0.5, 0.5, 0.7191], ["Al", "1a", 0, 0, 0.4714]], "relaxed_in": "r²SCAN", "starting_structure": "a calculated one from the Open Quantum Materials Database"}, "ground_state": {"method": "r²SCAN", "program": "dft", "energy_above_hull_meV_per_atom": 45, "magnetic_order": "none"}, "notes_on_the_results": {"notes": ["By Löwdin's projections, Ru's d orbitals hold 7.61 electrons, and dxy + dx²−y² − (dxz + dyz)/2 − dz² is −0.08, with z along the axis of Vzz. These counts move charge from anions to cations, so they compare only between sites with like neighbours, and to about 0.03 electron. A positive imbalance makes Vzz more positive, but uneven p orbitals, which aren't counted, often outweigh it.", "The remaining notes are on the crystal's structure and ground state.", "The crystal lies 45 meV per atom above another structure of this formula, one from our own calculations in space group P4/nmm."]}, "run_times": {"this_property": ["r²SCAN single point with electric field gradients (4 atoms, 16,250 k-points): 25 s on 16 vCPUs (Intel Xeon).", "r²SCAN single point with electric field gradients (4 atoms, 6,084 k-points): 57 s on 4 vCPUs (Intel Xeon).", "r²SCAN single point (4 atoms, 3,388 k-points): 45 s on 4 vCPUs (Intel Xeon).", "Together these used 13 vCPU-minutes."]}}